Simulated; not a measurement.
{"formula": "CsKSn2Sb2", "space_group": "P3m1", "property": "band gap", "method": {"name": "HSE06, without phonons or spin–orbit coupling, but for the values that name the coupling", "program": "dft", "known_error": "In our tests on 27 semiconductors to which it gave under 1 eV, HSE06 missed the measured gap by 0.2 eV on average."}, "notes": ["HSE06's band edges were sought on its k-mesh, at points where the ground state's bands lie at or near their edges, and where its own levels pointed to a narrower gap. So a place that symmetry doesn't fix is usually taken from those bands, and is only rough.", "The change that spin–orbit coupling makes to the gap is from HSE06 made self-consistent with it.", "In our tests on 16 gaps under 4 eV, HSE06 with the coupling was 0.2 eV narrower than measured on average, and it can be 1 eV narrower in an ionic crystal.", "Coordinates of k are in the reciprocal axes of the conventional cell."], "values": {"band_gap_eV": 0.66, "gap_type": "indirect, but nearly direct", "valence_top_at": "near k = (0.03, 0.02, 0)", "conduction_bottom_at": "Γ", "least_direct_gap_eV": 0.67, "least_direct_gap_at": "Γ", "band_gap_with_spin_orbit_eV": 0.52, "gap_type_with_spin_orbit": "indirect", "least_direct_gap_with_spin_orbit_eV": 0.59}, "structure": {"cell": {"a": 4.423, "c": 13.56}, "sites": [["Cs", "1a", 0, 0, 0], ["K", "1b", "1/3", "2/3", 0.5006], ["Sn", "1c", "2/3", "1/3", 0.2178], ["Sn", "1c", "2/3", "1/3", 0.6915], ["Sb", "1a", 0, 0, 0.3214], ["Sb", "1b", "1/3", "2/3", 0.795]], "relaxed_in": "r²SCAN+rVV10", "starting_structure": "a calculated one from the Open Quantum Materials Database"}, "ground_state": {"method": "r²SCAN+rVV10", "program": "dft", "energy_above_hull_meV_per_atom": 0, "band_gap_eV": 0.5, "band_gap_with_spin_orbit_eV": 0.38, "magnetic_order": "none"}, "notes_on_the_results": {"notes": ["At their nearest, the two edges' k-points lie 0.08 Å⁻¹ apart."]}, "run_times": {"this_property": ["HSE06 single point with band energies, 2 runs (6 atoms, bands at 2 k-points): 24 s (36 k-points) and 42 s (72 k-points) on 16 vCPUs (Intel Xeon).", "HSE06+SOC single point with band energies (6 atoms, 36 k-points, bands at 2 k-points): 4.8 min on 16 vCPUs (Intel Xeon).", "Together these used 94 vCPU-minutes."]}}